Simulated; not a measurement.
{"material": "R-3m Sb(0001) on P6₃/mmc Mo₂GaC(0001)", "family": "joints between two conductors", "design": {"substrate": "Mo2GaC", "film": "Sb", "fit": 1}, "method": "One abrupt interface between two stoichiometric slabs in vacuum, at 0 K, with the film strained to the substrate. Indices are on the axes of each space group's standard setting. Each crystal was relaxed beforehand in r²SCAN+rVV10 in VASP. The learned potential PET-MAD ranked its faces and endings, and with D3 chose the arrangement, and but for magnetic metals and some other magnets set the film's thinning and inner displacements and each slab's far face, which DFT holds as they are. r²SCAN+rVV10 in our DFT code (PAW, 480 eV, dipole correction) relaxed up to 6 Å on each side of the interface, and the same atoms of each slab alone, for up to three pairs of endings. The values are those of the pair with the highest work of separation less the cost of its two cuts, which is the potential's less what the bare slabs gain in DFT.", "check_against_measurements": {"summary": "The works were compared with published values for 30 pairs. The 6 pairs of solid elements, whose values rest on estimated surface energies, were 0.27 J/m² off (root mean square), but the 24 of a metal on a carbide, nitride or boride, mostly measured as liquid drops and then raised by 28% (the median by which the solid metals' calculated surface energies exceed their liquids' measured surface tensions), were 1.3 J/m² too high on average, and their differences hardly beat predicting none (1.15 against 1.26 J/m²). The work functions of 41 faces, nearly all of elements, were 0.31 eV off, and 0.11 eV too low on average. Works between other compounds, and the distance, are unchecked. About a fifth of the library was added after this comparison: most of its magnets, ordered alloys and semimetals, every crystal of over 24 atoms, and those with Pr, Nd or a noble gas.", "properties": {"work of separation": {"bar": "missed, with an error in a change of 1.18 J/m², against a bar of 0.45 and 1.44 for predicting no change", "least_change_taken_as_resolved": "1.45 J/m²"}, "contact potential": {"bar": "missed, with an error in a change of 0.41 eV, against a bar of 0.30 and 0.82 for predicting no change", "least_change_taken_as_resolved": "0.45 eV"}}}, "warnings": ["Nothing tests how far the two crystals would react in time, or whether this interface could be grown. Other faces, endings or oxygen contents can give very different values."], "caution": "Some of these results are doubtful; see the notes after them.", "substrate": {"formula": "Mo2GaC", "space_group": "P6_3/mmc", "lattice_lengths_A": [3.046, 3.046, 13.104], "face": "(0001)", "cells_in_the_ending": 1, "outer_planes_before_relaxing": "Mo, C at 1.2 Å, Mo at 2.3 Å", "on_the_relaxed_bare_face": "each element's outermost atom lies at a depth of 0.0 Å for Mo, 1.1 Å for C and 4.4 Å for Ga", "bare_work_function_eV": 4.75}, "film": {"formula": "Sb", "space_group": "R-3m", "lattice_lengths_A": [4.33, 4.33, 11.337], "face": "(0001)", "cells_in_the_ending": 1, "outer_planes_before_relaxing": "Sb, Sb at 1.5 Å", "note": "The lattice lengths are the unstrained crystal's, and the bare levels the strained film's.", "bare_work_function_eV": 4.02}, "fit": "7 cells of Sb(0001) on 13 of Mo₂GaC(0001), with [5-4-10] along [7-5-20], in 104.5 Å² and 160 atoms; the film is strained by −4.1% and −4.1% in the plane and +5.8% along its normal", "values": {"work_of_separation_J_per_m2": 2.25, "shortest_distance_across_A": 2.67, "contact_potential_eV": -0.73}, "standard_errors": {}, "definitions": {"work_of_separation_J_per_m2": "The energy to part the interface into two relaxed slabs, with the film still strained.", "shortest_distance_across_A": "The shortest distance between an atom of the substrate and one of the film.", "contact_potential_eV": "The film's work function less the substrate's, on the bare faces that join."}, "search": ["the learned potential PET-MAD, with D3's dispersion, relaxed 32 placings of 2 pairs of endings, and has a work of separation of 2.56 J/m² for this one", "Mo₂GaC ends, before relaxing and in one cell of its face, in Mo, C at 1.2 Å, Mo at 2.3 Å", "Sb ends, before relaxing and in one cell of its face, in Sb, Sb at 1.5 Å"], "other_endings": [], "bonding": "shortest distance across 2.67 Å (Sb–Mo, the film's atom first); contacts within 1.17 times their covalent radii and 0.7 Å of both atoms' shortest: Sb–Mo 15.3 per nm² at 2.67–3.38 Å", "structure": {"cell_A": [[-3.046, 10.552, 0.0], [-7.615, -7.914, 0.0], [0.0, 0.0, 40.32]], "symbols": "Ga Mo C Mo Ga Mo C Mo Ga Mo C Mo Ga Mo C Mo Ga Mo C Mo Ga Mo C Mo Ga Mo C Mo Ga Mo C Mo Ga Mo C Mo Ga Mo C Mo Ga Mo C Mo Ga Mo C Mo Ga Mo C Mo Ga Mo C Mo Ga Mo C Mo Ga Mo C Mo Ga Mo C Mo Ga Mo C Mo Ga Mo C Mo Ga Mo C Mo Ga Mo C Mo Ga Mo C Mo Ga Mo C Mo Ga Mo C Mo Ga Mo C Mo Ga Mo C Mo Sb Sb Sb Sb Sb Sb Sb Sb Sb Sb Sb Sb Sb Sb Sb Sb Sb Sb Sb Sb Sb Sb Sb Sb Sb Sb Sb Sb Sb Sb Sb Sb Sb Sb Sb Sb Sb Sb Sb Sb Sb Sb Sb Sb Sb Sb Sb Sb Sb Sb Sb Sb Sb Sb Sb Sb", "substrate_atoms": 104, "positions_from_the_learned_potential_A": [[-6.09, -3.51, 6.74], [-4.57, -4.39, 8.82], [-6.09, -5.27, 9.99], [-6.09, -3.51, 11.17], [-4.57, -4.4, 13.26], [-6.09, -3.52, 15.33], [-6.1, -5.28, 16.53], [-4.58, -4.42, 17.63], [-7.61, -0.88, 6.74], [-6.09, -1.75, 8.82], [-7.62, -2.63, 9.99], [-7.61, -0.87, 11.17], [-6.09, -1.76, 13.26], [-7.62, -0.86, 15.38], [-7.62, -2.63, 16.54], [-6.1, -1.77, 17.64], [-9.14, 1.76, 6.74], [-7.61, 0.89, 8.82], [-9.14, 0.0, 9.99], [-9.14, 1.76, 11.17], [-7.62, 0.88, 13.26], [-9.12, 1.74, 15.39], [-9.13, -0.01, 16.64], [-7.61, 0.88, 17.75], [-4.57, -0.88, 6.74], [-3.04, -1.75, 8.82], [-4.57, -2.63, 9.99], [-4.57, -0.87, 11.17], [-3.05, -1.76, 13.26], [-4.57, -0.87, 15.34], [-4.56, -2.64, 16.51], [-3.05, -1.73, 17.63], [-6.09, 1.76, 6.74], [-4.57, 0.89, 8.82], [-6.09, 0.0, 9.99], [-6.09, 1.76, 11.17], [-4.57, 0.88, 13.26], [-6.11, 1.76, 15.37], [-6.09, 0.01, 16.58], [-4.56, 0.9, 17.67], [-7.61, 4.4, 6.74], [-6.09, 3.52, 8.82], [-7.62, 2.64, 9.99], [-7.61, 4.4, 11.17], [-6.09, 3.52, 13.26], [-7.62, 4.38, 15.35], [-7.62, 2.62, 16.62], [-6.07, 3.51, 17.67], [-3.04, 1.76, 6.74], [-1.52, 0.89, 8.82], [-3.05, 0.0, 9.99], [-3.04, 1.76, 11.17], [-1.52, 0.88, 13.26], [-3.05, 1.76, 15.35], [-3.04, 0.01, 16.52], [-1.53, 0.9, 17.67], [-4.57, 4.4, 6.74], [-3.04, 3.52, 8.82], [-4.57, 2.64, 9.99], [-4.57, 4.4, 11.17], [-3.05, 3.52, 13.26], [-4.57, 4.39, 15.33], [-4.57, 2.65, 16.54], [-3.01, 3.5, 17.69], [-6.09, 7.04, 6.74], [-4.57, 6.16, 8.82], [-6.09, 5.28, 9.99], [-6.09, 7.04, 11.17], [-4.57, 6.16, 13.26], [-6.09, 7.03, 15.33], [-6.1, 5.27, 16.51], [-4.55, 6.13, 17.62], [-7.61, -6.15, 6.74], [-9.14, 3.52, 8.82], [-7.62, -7.91, 9.99], [-7.61, -6.15, 11.17], [-9.14, 3.52, 13.26], [-7.61, -6.17, 15.36], [-3.04, 10.54, 16.56], [-9.15, 3.5, 17.69], [-1.52, 4.4, 6.74], [-7.61, -4.39, 8.82], [-1.52, 2.64, 9.99], [-1.52, 4.4, 11.17], [-7.62, -4.4, 13.26], [-1.52, 4.41, 15.36], [-1.53, 2.64, 16.53], [-7.63, -4.4, 17.66], [-3.04, 7.04, 6.74], [-9.14, -1.75, 8.82], [-3.05, 5.28, 9.99], [-3.04, 7.04, 11.17], [-9.14, -1.76, 13.26], [-3.03, 7.04, 15.36], [-3.04, 5.26, 16.53], [-9.14, -1.78, 17.73], [-1.52, -0.88, 6.74], [-3.04, 8.8, 8.82], [-4.57, 7.92, 9.99], [-1.52, -0.87, 11.17], [-3.05, 8.79, 13.26], [-1.51, -0.89, 15.34], [-4.57, 7.9, 16.54], [-3.05, 8.8, 17.7], [-1.49, 4.97, 33.58], [-1.27, 2.58, 31.99], [-6.92, -3.95, 29.53], [-6.71, -6.34, 27.95], [-1.27, 2.58, 25.55], [-6.93, -3.96, 23.94], [-1.48, 4.88, 21.83], [-1.35, 2.58, 19.92], [-3.23, 1.2, 33.58], [-3.01, -1.18, 31.99], [-1.05, 0.2, 29.53], [-3.88, 8.36, 27.95], [-3.01, -1.19, 25.55], [-1.08, 0.2, 23.94], [-3.23, 1.23, 21.8], [-3.05, -1.16, 20.21], [-6.71, -6.33, 33.58], [-9.54, 1.83, 31.99], [-7.58, 3.21, 29.53], [-7.36, 0.82, 27.95], [-9.54, 1.83, 25.55], [-7.59, 3.24, 23.89], [-6.74, -6.31, 21.75], [-9.51, 1.92, 19.96], [-4.97, -2.57, 33.58], [-7.8, 5.6, 31.99], [-5.84, 6.98, 29.53], [-5.62, 4.59, 27.95], [-7.8, 5.6, 25.55], [-5.86, 6.98, 23.84], [-4.99, -2.58, 21.81], [-7.76, 5.58, 20.21], [-3.88, 8.36, 33.58], [-3.66, 5.98, 31.99], [-9.32, -0.56, 29.53], [-1.49, 4.97, 27.95], [-3.66, 5.97, 25.55], [-9.32, -0.59, 23.93], [-3.86, 8.38, 21.73], [-3.49, 6.04, 20.04], [-7.36, 0.83, 33.58], [-7.14, -1.56, 31.99], [-5.18, -0.18, 29.53], [-4.97, -2.57, 27.95], [-7.14, -1.56, 25.55], [-5.17, -0.17, 23.92], [-7.38, 0.81, 21.6], [-7.32, -1.59, 19.99], [-5.62, 4.59, 33.58], [-5.4, 2.21, 31.99], [-3.44, 3.59, 29.53], [-3.23, 1.2, 27.95], [-5.4, 2.2, 25.55], [-3.44, 3.59, 23.97], [-5.52, 4.59, 21.74], [-5.41, 2.16, 19.96]], "relaxed_positions_A": [[-6.09, -3.51, 6.74], [-4.57, -4.39, 8.82], [-6.09, -5.27, 9.99], [-6.09, -3.51, 11.17], [-4.57, -4.4, 13.26], [-6.09, -3.51, 15.34], [-6.1, -5.28, 16.53], [-4.59, -4.42, 17.65], [-7.61, -0.88, 6.74], [-6.09, -1.75, 8.82], [-7.62, -2.63, 9.99], [-7.61, -0.87, 11.17], [-6.09, -1.76, 13.26], [-7.62, -0.87, 15.36], [-7.63, -2.63, 16.52], [-6.12, -1.76, 17.63], [-9.14, 1.76, 6.74], [-7.61, 0.89, 8.82], [-9.14, 0.0, 9.99], [-9.14, 1.76, 11.17], [-7.62, 0.88, 13.26], [-9.13, 1.74, 15.36], [-9.13, 0.0, 16.59], [-7.61, 0.89, 17.75], [-4.57, -0.88, 6.74], [-3.04, -1.75, 8.82], [-4.57, -2.63, 9.99], [-4.57, -0.87, 11.17], [-3.05, -1.76, 13.26], [-4.57, -0.89, 15.35], [-4.56, -2.64, 16.56], [-3.04, -1.73, 17.64], [-6.09, 1.76, 6.74], [-4.57, 0.89, 8.82], [-6.09, 0.0, 9.99], [-6.09, 1.76, 11.17], [-4.57, 0.88, 13.26], [-6.11, 1.75, 15.35], [-6.1, 0.01, 16.56], [-4.58, 0.91, 17.64], [-7.61, 4.4, 6.74], [-6.09, 3.52, 8.82], [-7.62, 2.64, 9.99], [-7.61, 4.4, 11.17], [-6.09, 3.52, 13.26], [-7.62, 4.39, 15.35], [-7.62, 2.62, 16.57], [-6.08, 3.5, 17.65], [-3.04, 1.76, 6.74], [-1.52, 0.89, 8.82], [-3.05, 0.0, 9.99], [-3.04, 1.76, 11.17], [-1.52, 0.88, 13.26], [-3.05, 1.76, 15.33], [-3.05, 0.01, 16.52], [-1.53, 0.91, 17.63], [-4.57, 4.4, 6.74], [-3.04, 3.52, 8.82], [-4.57, 2.64, 9.99], [-4.57, 4.4, 11.17], [-3.05, 3.52, 13.26], [-4.58, 4.4, 15.34], [-4.57, 2.64, 16.51], [-3.02, 3.51, 17.66], [-6.09, 7.04, 6.74], [-4.57, 6.16, 8.82], [-6.09, 5.28, 9.99], [-6.09, 7.04, 11.17], [-4.57, 6.16, 13.26], [-6.09, 7.04, 15.35], [-6.1, 5.27, 16.54], [-4.56, 6.15, 17.63], [-7.61, -6.15, 6.74], [-9.14, 3.52, 8.82], [-7.62, -7.91, 9.99], [-7.61, -6.15, 11.17], [-9.14, 3.52, 13.26], [-7.61, -6.16, 15.33], [-3.04, 10.55, 16.52], [-9.15, 3.5, 17.66], [-1.52, 4.4, 6.74], [-7.61, -4.39, 8.82], [-1.52, 2.64, 9.99], [-1.52, 4.4, 11.17], [-7.62, -4.4, 13.26], [-1.53, 4.41, 15.34], [-1.52, 2.65, 16.49], [-7.64, -4.4, 17.63], [-3.04, 7.04, 6.74], [-9.14, -1.75, 8.82], [-3.05, 5.28, 9.99], [-3.04, 7.04, 11.17], [-9.14, -1.76, 13.26], [-3.04, 7.04, 15.36], [-3.04, 5.28, 16.53], [-9.13, -1.75, 17.71], [-1.52, -0.88, 6.74], [-3.04, 8.8, 8.82], [-4.57, 7.92, 9.99], [-1.52, -0.87, 11.17], [-3.05, 8.79, 13.26], [-1.52, -0.89, 15.34], [-4.56, 7.92, 16.55], [-3.03, 8.83, 17.66], [-1.53, 4.97, 33.71], [-1.32, 2.58, 32.12], [-6.97, -3.95, 29.66], [-6.75, -6.34, 28.07], [-1.31, 2.58, 25.68], [-6.97, -3.97, 24.05], [-1.53, 4.85, 21.93], [-1.42, 2.6, 19.87], [-3.27, 1.2, 33.71], [-3.06, -1.18, 32.12], [-1.09, 0.2, 29.66], [-3.93, 8.36, 28.07], [-3.06, -1.19, 25.68], [-1.11, 0.19, 24.04], [-3.24, 1.23, 21.87], [-3.08, -1.18, 20.26], [-6.76, -6.33, 33.71], [-9.58, 1.83, 32.12], [-7.62, 3.21, 29.66], [-7.41, 0.82, 28.07], [-9.58, 1.83, 25.68], [-7.64, 3.24, 24.01], [-6.83, -6.22, 21.81], [-9.61, 1.99, 19.97], [-5.01, -2.57, 33.71], [-7.84, 5.6, 32.12], [-5.88, 6.98, 29.66], [-5.67, 4.59, 28.07], [-7.84, 5.6, 25.68], [-5.9, 6.98, 23.89], [-5.05, -2.55, 21.89], [-7.79, 5.6, 20.26], [-3.93, 8.36, 33.71], [-3.71, 5.98, 32.12], [-9.36, -0.56, 29.66], [-1.53, 4.97, 28.07], [-3.71, 5.97, 25.68], [-9.36, -0.6, 24.05], [-3.93, 8.36, 21.83], [-3.5, 6.03, 20.08], [-7.41, 0.83, 33.71], [-7.19, -1.56, 32.12], [-5.23, -0.18, 29.66], [-5.01, -2.57, 28.07], [-7.19, -1.56, 25.68], [-5.21, -0.16, 24.05], [-7.46, 0.82, 21.49], [-7.41, -1.63, 19.99], [-5.67, 4.6, 33.71], [-5.45, 2.21, 32.12], [-3.49, 3.59, 29.66], [-3.27, 1.2, 28.07], [-5.45, 2.21, 25.68], [-3.49, 3.59, 24.06], [-5.59, 4.62, 21.84], [-5.39, 2.13, 19.97]], "largest_force_eV_per_A": 0.013}, "notes_on_the_results": {"warnings": ["Sb has few states at its Fermi level, which its faces, strain or doping can therefore move, and it's calculated without spin–orbit coupling."]}, "run_times": ["structure search with the learned potential PET-MAD and D3 (160 atoms): 173 s on 16 vCPUs (AMD EPYC).", "r²SCAN+rVV10 relaxation of a slab in our DFT code, 3 runs (56 to 160 atoms): 44 to 557 s each on 16 vCPUs (AMD EPYC, Intel Xeon).", "r²SCAN+rVV10 single point of a slab in our DFT code, 2 runs (104 to 160 atoms): 272 to 903 s each on 60 vCPUs (Intel Xeon).", "r²SCAN+rVV10 single point of a slab in our DFT code (56 atoms): 161 s on 16 vCPUs (AMD EPYC)."]}